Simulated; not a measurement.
{"formula": "TlPbUBr6", "space_group": "P-31c", "property": "Bader charges", "method": {"name": "r²SCAN+U (U = 1 eV on uranium), with Bader's analysis of the density", "program": "our DFT code", "known_error": "In our tests on over 100 crystals, our DFT code's and VASP's mean charges of an element differed by 0.01 e in the median, and by about 0.3 e at most, in perchlorates, where our DFT code's match a calculation with all the electrons."}, "notes": ["A Bader charge is not an oxidation state: in a salt it's usually smaller, and in an alloy it also counts how the atoms share the space.", "Our own script averages the atoms' charges, and gives any maximum of the density on a bond between two like atoms of a non-metal or metalloid to those atoms.", "The values leave out spin–orbit coupling.", "The remaining notes are on the crystal's structure and ground state.", "The ground state's moments on uranium are the spins alone, without the orbital moments that spin–orbit coupling brings. The real moments on uranium, and their order, may be quite different, or they may vanish.", "In our tests on UO₂, CeO₂ and CeF₃, the gap in r²SCAN+U was about 1 to 3 eV too narrow (against the measured gaps in Chen and Kaltsoyannis, J. Phys. Chem. C 126, 11426, 2022; Lukens et al., Chemical Science, 2023; and Itoh et al., Journal of Luminescence, 2009).", "With spin–orbit coupling a gap in r²SCAN+U is usually too narrow, so it needn't be nearer the real one than the gap without.", "r²SCAN+U can choose the wrong magnetic order, or give one to a crystal that really has none."], "caution": "The crystal's structure or ground state is in some doubt; see the notes after the results.", "structure": {"cell": {"a": 7.733, "c": 13.939}, "sites": [["Tl", "2b", 0, 0, 0], ["Pb", "2c", "1/3", "2/3", 0.25], ["U", "2d", "2/3", "1/3", 0.25], ["Br", "12i", 0.0105, 0.3679, 0.6301]], "relaxed_in": "r²SCAN+U (U = 1 eV on uranium)", "starting_structure": "a calculated one from the Alexandria database"}, "values": {"mean_charges_e": {"Tl": 0.75, "Pb": 1.22, "U": 2.02, "Br": -0.66}, "mean_basin_volumes_Å3": {"Tl": 34.9, "Pb": 25.7, "U": 23.0, "Br": 43.7}}, "ground_state": {"method": "r²SCAN+U", "program": "our DFT code", "energy_above_hull_meV_per_atom": 29, "magnetic_order": "ferromagnetic", "kind_of_order_is_decided_in_this_method": false}, "notes_on_the_results": {"notes": ["The basins leave out 4% of the cell, where the density is under 0.001 electrons per bohr³.", "The remaining notes are on the crystal's structure and ground state.", "The magnetic order is undecided, since the lowest states are too close to rank with confidence. The spins lie 7.7 Å or more apart and hardly couple, so they would be paramagnetic at all but the lowest temperatures.", "The gap depends on the order: in r²SCAN+U and on the same k-points, another state, with opposed spins and no net moment, has a gap that is 0.06 eV wider."]}, "run_times": {"this_property": ["Our DFT code, r²SCAN+U single point with Bader charges (18 atoms, 75 k-points, spin-polarised): 18 s on 16 vCPUs (AMD EPYC)."]}}